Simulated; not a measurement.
{"formula": "C14H13Cl2NO3", "space_group": "P-1", "property": "electric field gradients and quadrupole couplings", "method": {"name": "r²SCAN+rVV10", "program": "dft", "known_error": "In our tests on 74 crystals, 83 quadrupole couplings of various elements lay typically 10% from the measured ones, and within 25% four times in five, though small ones can be far off."}, "notes": ["The gradients are for atoms at rest. Vzz is the tensor's principal value of largest size. A coupling is the size of eQVzz/h, for the isotope's tabulated quadrupole moment Q (Stone, IAEA, INDC(NDS)-0833, 2021). A site's number counts its element's sites in the structure's order.", "Our tests had no ²H, and no ¹⁴N in a molecule. Where water or a CH₃, NH₃ or NH₄ group turns, a measured coupling is an average, and can be far smaller.", "The remaining notes are on the crystal's structure and ground state.", "In a crystal of molecules, the gap in r²SCAN+rVV10 was typically 35 to 45% narrower than by G₀W₀ in our tests."], "caution": "Some of these results are doubtful; see the notes after them.", "structure": {"cell": {"a": 8.327, "b": 8.96, "c": 11.496, "alpha": 63.91, "beta": 74.61, "gamma": 61.65}, "sites": [["C", "2i", 0.0034, 0.141, 0.1061], ["C", "2i", 0.0508, 0.5764, 0.8103], ["C", "2i", 0.1386, 0.8242, 0.7827], ["C", "2i", 0.1343, 0.3109, 0.1516], ["C", "2i", 0.1568, 0.1835, 0.1036], ["C", "2i", 0.2041, 0.6297, 0.7921], ["C", "2i", 0.247, 0.4877, 0.4281], ["C", "2i", 0.2472, 0.3863, 0.3651], ["C", "2i", 0.27, 0.1676, 0.7645], ["C", "2i", 0.2951, 0.6338, 0.3546], ["C", "2i", 0.2936, 0.4282, 0.2322], ["C", "2i", 0.2956, 0.3251, 0.1594], ["C", "2i", 0.347, 0.6763, 0.2231], ["C", "2i", 0.3467, 0.5718, 0.1633], ["H", "2i", 0.0598, 0, 0.1125], ["H", "2i", 0.057, 0.7715, 0.9882], ["H", "2i", 0.0769, 0.9207, 0.6903], ["H", "2i", 0.1627, 0.1969, 0.7098], ["H", "2i", 0.2127, 0.4536, 0.5315], ["H", "2i", 0.255, 0.8471, 0.7853], ["H", "2i", 0.2601, 0.073, 0.8637], ["H", "2i", 0.2926, 0.6066, 0.7072], ["H", "2i", 0.2886, 0.5331, 0.875], ["H", "2i", 0.3895, 0.7868, 0.1689], ["H", "2i", 0.3872, 0.6037, 0.0604], ["H", "2i", 0.404, 0.1088, 0.7175], ["H", "2i", 0.4034, 0.1396, 0.0601], ["O", "2i", 0.2565, 0.3324, 0.7644], ["O", "2i", 0.3164, 0.0908, 0.0564], ["O", "2i", 0.4466, 0.2512, 0.1037], ["N", "2i", 0.0749, 0.4279, 0.8028], ["Cl", "2i", 0.1895, 0.2021, 0.4556], ["Cl", "2i", 0.2937, 0.7657, 0.4295]], "relaxed_in": "r²SCAN+rVV10", "starting_structure": "a measured one from the Crystallography Open Database"}, "values": {"sites": {"C1": {"Vzz_1e21_V_per_m2": 0.8, "asymmetry": 0.66}, "C2": {"Vzz_1e21_V_per_m2": 2.42, "asymmetry": 0.11}, "C3": {"Vzz_1e21_V_per_m2": -0.86, "asymmetry": 0.91}, "C4": {"Vzz_1e21_V_per_m2": 0.31, "asymmetry": 0.59}, "C5": {"Vzz_1e21_V_per_m2": -4.11, "asymmetry": 0.89}, "C6": {"Vzz_1e21_V_per_m2": 0.85, "asymmetry": 0.81}, "C7": {"Vzz_1e21_V_per_m2": 2.14, "asymmetry": 0.32}, "C8": {"Vzz_1e21_V_per_m2": -3.21, "asymmetry": 0.79}, "C9": {"Vzz_1e21_V_per_m2": 4.33, "asymmetry": 0.03}, "C10": {"Vzz_1e21_V_per_m2": -3.56, "asymmetry": 0.63}, "C11": {"Vzz_1e21_V_per_m2": 1.79, "asymmetry": 0.48}, "C12": {"Vzz_1e21_V_per_m2": 4.23, "asymmetry": 0.4}, "C13": {"Vzz_1e21_V_per_m2": 2.62, "asymmetry": 0.3}, "C14": {"Vzz_1e21_V_per_m2": 2.88, "asymmetry": 0.16}, "H1": {"Vzz_1e21_V_per_m2": 2.72, "asymmetry": 0.03, "isotope": "2H", "quadrupole_coupling_size_MHz": 0.188, "highest_NQR_line_MHz": 0.143}, "H2": {"Vzz_1e21_V_per_m2": 2.62, "asymmetry": 0.01, "isotope": "2H", "quadrupole_coupling_size_MHz": 0.181, "highest_NQR_line_MHz": 0.136}, "H3": {"Vzz_1e21_V_per_m2": 2.71, "asymmetry": 0.02, "isotope": "2H", "quadrupole_coupling_size_MHz": 0.187, "highest_NQR_line_MHz": 0.142}, "H4": {"Vzz_1e21_V_per_m2": 2.71, "asymmetry": 0.09, "isotope": "2H", "quadrupole_coupling_size_MHz": 0.187, "highest_NQR_line_MHz": 0.145}, "H5": {"Vzz_1e21_V_per_m2": 2.83, "asymmetry": 0.08, "isotope": "2H", "quadrupole_coupling_size_MHz": 0.195, "highest_NQR_line_MHz": 0.15}, "H6": {"Vzz_1e21_V_per_m2": 2.73, "asymmetry": 0.02, "isotope": "2H", "quadrupole_coupling_size_MHz": 0.189, "highest_NQR_line_MHz": 0.142}, "H7": {"Vzz_1e21_V_per_m2": 2.72, "asymmetry": 0.08, "isotope": "2H", "quadrupole_coupling_size_MHz": 0.188, "highest_NQR_line_MHz": 0.145}, "H8": {"Vzz_1e21_V_per_m2": 2.74, "asymmetry": 0.03, "isotope": "2H", "quadrupole_coupling_size_MHz": 0.189, "highest_NQR_line_MHz": 0.143}, "H9": {"Vzz_1e21_V_per_m2": 2.7, "asymmetry": 0.03, "isotope": "2H", "quadrupole_coupling_size_MHz": 0.187, "highest_NQR_line_MHz": 0.142}, "H10": {"Vzz_1e21_V_per_m2": 2.84, "asymmetry": 0.08, "isotope": "2H", "quadrupole_coupling_size_MHz": 0.196, "highest_NQR_line_MHz": 0.151}, "H11": {"Vzz_1e21_V_per_m2": 2.78, "asymmetry": 0.06, "isotope": "2H", "quadrupole_coupling_size_MHz": 0.192, "highest_NQR_line_MHz": 0.147}, "H12": {"Vzz_1e21_V_per_m2": 2.77, "asymmetry": 0.08, "isotope": "2H", "quadrupole_coupling_size_MHz": 0.191, "highest_NQR_line_MHz": 0.147}, "H13": {"Vzz_1e21_V_per_m2": 1.97, "asymmetry": 0.21, "isotope": "2H", "quadrupole_coupling_size_MHz": 0.136, "highest_NQR_line_MHz": 0.109}, "O1": {"Vzz_1e21_V_per_m2": 19.9, "asymmetry": 0.97, "isotope": "17O", "quadrupole_coupling_size_MHz": 12.3, "highest_NQR_line_MHz": 3.27}, "O2": {"Vzz_1e21_V_per_m2": 11.6, "asymmetry": 0.07, "isotope": "17O", "quadrupole_coupling_size_MHz": 7.17, "highest_NQR_line_MHz": 2.15}, "O3": {"Vzz_1e21_V_per_m2": -14.4, "asymmetry": 0.23, "isotope": "17O", "quadrupole_coupling_size_MHz": 8.92, "highest_NQR_line_MHz": 2.65}, "N": {"Vzz_1e21_V_per_m2": -10.4, "asymmetry": 0.94, "isotope": "14N", "quadrupole_coupling_size_MHz": 5.14, "highest_NQR_line_MHz": 5.07}, "Cl1": {"Vzz_1e21_V_per_m2": 35.6, "asymmetry": 0.13, "Vzz_axis": "towards a neighbouring C", "isotope": "35Cl", "quadrupole_coupling_size_MHz": 70.3, "highest_NQR_line_MHz": 35.2}, "Cl2": {"Vzz_1e21_V_per_m2": 35.1, "asymmetry": 0.13, "Vzz_axis": "towards a neighbouring C", "isotope": "35Cl", "quadrupole_coupling_size_MHz": 69.3, "highest_NQR_line_MHz": 34.7}}}, "ground_state": {"method": "r²SCAN+rVV10", "program": "dft", "energy_above_hull_meV_per_atom": 321, "magnetic_order": "none"}, "notes_on_the_results": {"notes": ["By Löwdin's projections, Cl1's p orbital along the axis of Vzz holds 1.27 electrons, and the two across it 1.94 each on average; Cl2's p orbital along the axis of Vzz holds 1.27 electrons, and the two across it 1.94 each on average. These counts move charge from anions to cations, so they compare only between sites with like neighbours, and to about 0.03 electron. In our tests such counts followed large changes of a gradient, but not always those of about 10%.", "Where the asymmetry is near 1, Vzz's sign and axis say little.", "The remaining notes are on the crystal's structure and ground state.", "Its volume ends 7% smaller than in the measured structure from which it began. The calculation leaves out thermal and zero-point expansion."]}, "run_times": {"this_property": ["r²SCAN+rVV10 single point with electric field gradients (66 atoms, 75 k-points): 54 s on 16 vCPUs (Intel Xeon).", "r²SCAN+rVV10 single point (66 atoms, 75 k-points): 2.1 min on 16 vCPUs (Intel Xeon).", "Together these used 49 vCPU-minutes."]}}